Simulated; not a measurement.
{"formula": "Ag2InGaO4", "space_group": "P-3m1", "property": "band gap", "method": {"name": "HSE06, without phonons or spin–orbit coupling, but for the values that name the coupling", "program": "dft", "known_error": "In our tests on 80 compounds of Cu or Ag, HSE06 missed the measured gap by 0.35 eV on average, and was usually too narrow."}, "values": {"band_gap_eV": 1.75, "gap_type": "indirect", "valence_top_at": "M", "conduction_bottom_at": "Γ", "least_direct_gap_eV": 2.74, "least_direct_gap_at": "Γ", "band_gap_with_spin_orbit_eV": 1.74}, "structure": {"cell": {"a": 3.129, "c": 12.581}, "sites": [["Ag", "2d", "1/3", "2/3", 0.2575], ["In", "1a", 0, 0, 0], ["Ga", "1b", 0, 0, 0.5], ["O", "2d", "1/3", "2/3", 0.0915], ["O", "2d", "1/3", "2/3", 0.4242]], "relaxed_in": "r²SCAN", "starting_structure": "a calculated one from the Open Quantum Materials Database"}, "ground_state": {"method": "r²SCAN", "program": "dft", "energy_above_hull_meV_per_atom": 49, "band_gap_eV": 0.85, "magnetic_order": "none"}, "notes_on_the_results": {"notes": ["The gap with spin–orbit coupling is HSE06's, less the 0.01 eV that the coupling takes from the gap in r²SCAN on this structure."]}, "run_times": {"this_property": ["HSE06 single point with band energies (8 atoms, 225 k-points, bands at 2 k-points): 15 s on 16 vCPUs (AMD EPYC).", "r²SCAN+SOC single point with band energies (8 atoms, 225 k-points, with a search for the band edges over many further k-points): 11 s on 16 vCPUs (AMD EPYC).", "Together these used 6.9 vCPU-minutes.", "Of these, the runs added for a study of the band edges with spin–orbit coupling (methods run: r²SCAN+SOC) used 2.9 vCPU-minutes.", "A calculation may also rest on runs that weren't added for it."]}}